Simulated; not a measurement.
{"formula": "Ho2CuGe4O12", "space_group": "P-1", "property": "magnetic ground state among collinear orders", "method": {"name": "r²SCAN", "program": "our DFT code", "known_error": "On insulators without a U in our tests, it told rightly whether a magnet has a net moment or is an antiferromagnet in 124 of 135, missed measured ordered moments by 0.4 μB on average, and gave an order to 9 of 22 that really have none. Its competing phases and elements may have used one too. Put on one zero, their energies agreed within 0.13 meV per atom in nine of ten, but about one magnetic run in fifty ended in another state."}, "notes": ["The moments are spins alone, and a site's is that within a sphere whose radius is about 0.4 of its atom's shortest bond.", "A label such as O3 counts that element's sites, in the structure's order.", "Ho is calculated as trivalent, with its 4f electrons held in the core, so their moment and levels are left out. Its PAW file is pslibrary's, regenerated with an added f projector that was set by agreement with VASP."], "caution": "Some of these results are doubtful; see the notes after them.", "values": {"magnetic_order_without_4f_moments": "ferromagnetic", "kind_of_order_is_decided_in_this_method": false, "net_moment_without_4f_moments_μB_per_formula_unit": 1.0, "magnetisation_without_4f_moments_T": 0.047, "site_moments_without_4f_moments_μB": {"Cu": 0.71, "O3": 0.06, "O4": 0.06}, "list_of_orders": [{"order": "spins opposed in none of the Cu–Cu pairs at 4.92 Å, all at 7.17 Å and none at 7.87 Å", "energy_meV_per_magnetic_atom": -0.3}, {"order": "spins opposed in none of the Cu–Cu pairs at 4.92 Å, all at 7.17 Å and all at 7.87 Å", "energy_meV_per_magnetic_atom": -0.3}, {"order": "spins opposed in all of the Cu–Cu pairs at 4.92 Å, none at 7.17 Å and none at 7.87 Å", "energy_meV_per_magnetic_atom": -0.2}, {"order": "spins opposed in all of the Cu–Cu pairs at 4.92 Å, none at 7.17 Å and all at 7.87 Å", "energy_meV_per_magnetic_atom": -0.2}, {"order": "parallel spins", "energy_meV_per_magnetic_atom": 0}]}, "structure": {"cell": {"a": 4.922, "b": 7.168, "c": 7.874, "alpha": 66.52, "beta": 87.27, "gamma": 77.44}, "sites": [["Ho", "2i", 0.0471, 0.7687, 0.453], ["Cu", "1a", 0, 0, 0], ["Ge", "2i", 0.42, 0.3823, 0.7941], ["Ge", "2i", 0.4611, 0.1654, 0.2238], ["O", "2i", 0.2174, 0.4229, 0.6042], ["O", "2i", 0.2268, 0.065, 0.3895], ["O", "2i", 0.2479, 0.0093, 0.7969], ["O", "2i", 0.2525, 0.7735, 0.1931], ["O", "2i", 0.2669, 0.3038, 0.0103], ["O", "2i", 0.4111, 0.6565, 0.7129]], "relaxed_in": "r²SCAN", "starting_structure": "a measured one from the Crystallography Open Database"}, "ground_state": {"method": "r²SCAN", "program": "our DFT code", "energy_above_hull_meV_per_atom": 27}, "notes_on_the_results": {"notes": ["By their coarse meshes of k-points, the list's energies can be several meV off.", "The magnetic order is undecided, since the lowest states are too close to rank with confidence. One of them has opposed spins and no net moment, and the values are for another.", "No state is clearly lower than this one, of those found from nine collinear starts. The list's distances and energies, per Cu, are from rougher runs with fewer k-points, on the structure relaxed from parallel spins. With the full k-points, and relaxed only where that promised a gain, the best other state lies 0.2 meV per Cu lower. That is so slight that parallel spins are shown by convention. The gap depends on the order: in r²SCAN and on the same k-points, another state, with opposed spins and no net moment, has a gap that is 0.08 eV wider. The list leaves out further states, from −0.2 up.", "Without a U, the gap in r²SCAN of a compound with moments on an open d shell can be several times too narrow."]}}